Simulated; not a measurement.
{"subject": "Segregation of O to the coincidence interface of Cu(111) with Ta-terminated rock-salt TaN(111)", "series": ["Guests at the coincidence interface of Cu(111) with Ta-terminated rock-salt TaN(111), in which the guest changes", "O at the interfaces of Cu (fcc), in which the other material or the faces that meet changes"], "method": "Plane-wave PAW r²SCAN, at a cutoff of 540 eV, with no spin–orbit coupling, zero-point energy or entropy. The periodic cell has 154 sites and one guest for every 0.72 nm² of the interface, 9.1 Å from its images. Its size is fixed, and its second interface, whose atoms are held, is 14.6 Å away across the Cu. The learned potential PET-MAD proposed forms at the interface from 100 starts. r²SCAN relaxed 8 of those forms, mostly the likeliest to be lowest. The perfect crystal, in a cell of 108 sites, was searched likewise. The starts had the guest both on sites and in holes, and an atom that it replaces goes to the perfect crystal. A guest beside a vacancy wasn't tried, and a large one may lie lower there. Nor was it tried on the sites of the TaN or inside that, where it may lie lower. Relaxations ran to 0.015 eV/Å, looser than the program's default, on 6 k-points with a Gaussian smearing of 0.25 eV. Each energy is a single point on 33 k-points, at a smearing of 0.15 eV, with a search for lower electronic states, extrapolated to no smearing. In those the program solves a few k-points and interpolates to the rest, which isn't its default, and the search's trials take a coarser mesh. The other cells' meshes are about as dense. The other methods are such single points on r²SCAN's lowest structures, scaled to their own volume of Cu: PBEsol (510 eV, lengths × 0.9964) and RPBE (510 eV, lengths × 1.0269). Neighbours are an element's atoms up to 1.25 times as far as its nearest. A segregation energy is a form's energy less that of the guest's lowest form in the perfect crystal, so a negative one means that the interface binds it. Whether the guest would dissolve or precipitate isn't tested.", "known_errors": "In our tests on 6 cases at interfaces, twice the area moved the lowest segregation energy by 0.04 eV on average (8% of the mean size, and at most 0.11 eV), and the change in the work of separation by 0.07 eV on average (8% of the mean size, and at most 0.18 eV). Harder searches on other potentials found a form over 0.05 eV lower, in the bulk or at the interface, in none of 20 random cases, and on the faces in 4 of 20. None of those tests had a compound wire or SiO2. ", "lab_check": "Too few measurements could be compared to pass or fail our segregation energies at interfaces. Against the only one, a loosely measured enthalpy at Al's interface with Al₂O₃, r²SCAN bound the guest too weakly, by 57% of the measured size.", "clean_interface": {"method": "r²SCAN", "surface_cells_of_wire_and_partner": [13, 9], "angle_between_their_shortest_lattice_vectors_deg": 13.9, "wire_strain_percent": 0, "partner_principal_strains_percent": [-2.3, -2.3], "wire_thickness_A": 14.6, "partner_thickness_A": 10.1, "wire_atoms_in_a_full_layer": 13, "wire_atoms_added_at_the_interface": 0, "wires_outer_layers": [{"atoms": 13, "spacing_from_the_partners_first_layer_A": 2.23}], "pairs_across_the_interface": {"Cu-N": {"shortest_A": 3.46}, "Cu-Ta": {"shortest_A": 2.46, "within_3.62_A": {"pairs_per_nm2": 52.8, "mean_A": 2.85}}}, "work_of_separation_J_m2": 4.08, "work_of_parting_one_layer_within_the_wire_J_m2": 2.9, "partner": "Every layer of it has distorted, by 0.15 to 0.3 Å.", "found_by": "learned potentials' searches over translations and the number of the wire's atoms, with the lowest forms relaxed in r²SCAN. The orientation and termination were chosen, and the interface was kept sharp."}, "in_the_perfect_crystal": [{"form": "interstitial", "r²SCAN": {"nearest_site_of_the_clean_cell_A": 1.79, "guest_to_neighbours_A": {"Cu": [1.96, 1.96, 1.96, 1.96, 1.97, 1.97]}, "guest_Voronoi_volume_A3": 7.6, "largest_move_of_the_host_A": 0.18, "guest_Bader_charge_e": -1.17}}, {"form": "in place of Cu", "r²SCAN": {"site_without_the_guest": {"neighbours": "12 Cu at a mean 2.53 Å", "Voronoi_volume_A3": 11.4}, "guest_off_that_site_A": 0.98, "guest_to_neighbours_A": {"Cu": [2.0, 2.0, 2.0, 2.01]}, "guest_Voronoi_volume_A3": 10.8, "largest_move_of_the_host_A": 0.07, "guest_Bader_charge_e": -1.06, "above_the_lowest_eV": 0.28}}], "at_the_interface": [{"form": "interstitial, 0.3 Å from the plane, towards the TaN", "such_places_per_nm2": 1.39, "r²SCAN": {"nearest_site_of_the_clean_cell_A": 1.62, "guest_to_neighbours_A": {"Ta": [2.05, 2.08, 2.08], "Cu": [2.05, 2.35, 2.48], "N": [2.56, 2.58, 2.74]}, "guest_Voronoi_volume_A3": 10.1, "largest_move_of_the_host_A": 0.5, "guest_Bader_charge_e": -1.29, "segregation_energy_eV": -2.95}}, {"form": "interstitial, 0.3 Å from the plane, towards the TaN", "such_places_per_nm2": 1.39, "r²SCAN": {"nearest_site_of_the_clean_cell_A": 1.58, "guest_to_neighbours_A": {"Cu": [2.06, 2.42, 2.42], "Ta": [2.06, 2.07, 2.07], "N": [2.56, 2.6, 2.71]}, "guest_Voronoi_volume_A3": 10.1, "largest_move_of_the_host_A": 0.56, "guest_Bader_charge_e": -1.29, "segregation_energy_eV": -2.9}}, {"form": "interstitial, 0.3 Å from the plane, towards the TaN", "such_places_per_nm2": 1.39, "r²SCAN": {"nearest_site_of_the_clean_cell_A": 1.68, "guest_to_neighbours_A": {"Ta": [2.05, 2.06, 2.07], "Cu": [2.06, 2.4, 2.46], "N": [2.62, 2.62, 2.65]}, "guest_Voronoi_volume_A3": 10.1, "largest_move_of_the_host_A": 0.45, "guest_Bader_charge_e": -1.3, "segregation_energy_eV": -2.68}}, {"form": "in place of Cu, on the plane", "such_places_per_nm2": 1.39, "r²SCAN": {"site_without_the_guest": {"neighbours": "9 Cu at a mean 2.56 Å and 3 Ta at a mean 2.87 Å", "Voronoi_volume_A3": 12.5}, "guest_off_that_site_A": 1.27, "guest_to_neighbours_A": {"Ta": [2.04, 2.08, 2.09], "Cu": [2.07, 2.24], "N": [2.52]}, "guest_Voronoi_volume_A3": 11.2, "largest_move_of_the_host_A": 0.29, "guest_Bader_charge_e": -1.26, "segregation_energy_eV": -2.68}}, {"form": "interstitial, on the plane", "such_places_per_nm2": 1.39, "r²SCAN": {"nearest_site_of_the_clean_cell_A": 1.35, "guest_to_neighbours_A": {"Cu": [2.0, 2.15, 2.34], "Ta": [2.05, 2.06, 2.07], "N": [2.48]}, "guest_Voronoi_volume_A3": 9.4, "largest_move_of_the_host_A": 0.7, "guest_Bader_charge_e": -1.28, "segregation_energy_eV": -2.54}}, {"form": "in place of Cu, on the plane", "such_places_per_nm2": 1.39, "r²SCAN": {"site_without_the_guest": {"neighbours": "9 Cu at a mean 2.57 Å and 3 Ta at a mean 2.84 Å", "Voronoi_volume_A3": 12.5}, "guest_off_that_site_A": 1.24, "guest_to_neighbours_A": {"Ta": [2.06, 2.07, 2.08], "Cu": [2.19, 2.23], "N": [2.52]}, "guest_Voronoi_volume_A3": 11.5, "largest_move_of_the_host_A": 0.25, "guest_Bader_charge_e": -1.26, "segregation_energy_eV": -2.5}}], "lowest_form": {"segregation_energy_eV": {"r²SCAN": -2.95, "PBEsol": -2.92, "RPBE": -2.88}, "agreement": "The methods agree on the sign. In r²SCAN, PBEsol and RPBE the interface binds the guest. They span 0.07 eV, or 2% of the largest."}, "cohesion": {"method": "The cell is parted between its two materials by 13 Å of vacuum, with a dipole correction, and relaxed. The change in the work of separation is the guest's energy on the faces less that in its lowest form at the interface (Rice and Wang's measure), so a positive one strengthens it and a negative one embrittles it. This is ideal brittle parting, with no plasticity, and it matters only as far as the guest gathers there. r²SCAN relaxed 7 of the potential's forms on the faces. The two materials stay joined at the cell's second interface.", "lab_check": "This sort missed its lab check, of the sign of a guest's effect on adhesion. With the guest in the lowest form that counted on either face, r²SCAN (in some cases r²SCAN+rVV10) had the right sign in 12 of 13 cases where it lowers a measured adhesion, and in 6 of 11 where it raises one (3 of 11 before we found values on oxides' faces unsound, and stopped counting them). With the guest kept on the wire's face those were 9 of 13 and 9 of 11. Most of the measurements are loose, and a bare face can be far more reactive than a real one.", "doubts": ["Some of these results are doubtful; see the notes after them."], "with_the_guest_on_the_face_of_the_wire": {"form": "added, 1.1 Å beyond the outermost plane of the face of Cu", "r²SCAN": {"guest_to_neighbours_A": {"Cu": [1.87, 1.87, 1.87]}, "largest_move_of_the_host_A": 0.14, "guest_Bader_charge_e": -1.01, "change_in_work_function_eV": 0.27, "segregation_energy_eV": -1.89}, "change_in_work_of_separation_eV_per_guest": {"r²SCAN": 1.06, "PBEsol": 0.89, "RPBE": 1.03}, "at_this_coverage": {"r²SCAN": {"J_m2": 0.24, "percent_of_the_clean_work": 5.8}}, "agreement": "The methods agree on the sign. In r²SCAN, PBEsol and RPBE it raises the work of this parting, which isn't the easiest. They span 0.17 eV, or 16% of the largest."}, "with_the_guest_on_the_face_of_the_other_material": {"form": "added, 1.2 Å beyond the outermost plane of the face of TaN", "r²SCAN": {"guest_to_neighbours_A": {"Ta": [2.04, 2.05, 2.06], "N": [2.56]}, "largest_move_of_the_host_A": 0.25, "guest_Bader_charge_e": -1.24, "change_in_work_function_eV": -0.1, "segregation_energy_eV": -5.7}, "change_in_work_of_separation_eV_per_guest": {"r²SCAN": -2.75, "PBEsol": -2.92, "RPBE": -2.53}, "at_this_coverage": {"r²SCAN": {"J_m2": -0.61, "percent_of_the_clean_work": -15.0}}, "agreement": "The methods agree on the sign. In r²SCAN, PBEsol and RPBE it lowers the work of separation of the interface. They span 0.39 eV, or 13% of the largest."}, "notes_on_the_results": {"doubts": ["The clean Cu parts more easily within itself, so this isn't where the joint would break, and its own atoms may also gain by staying on the other face."]}}, "structure": {"about": "The lowest form at the interface, relaxed in r²SCAN, in Å, from the guest outwards. The interface is normal to z.", "cell": [[8.849, 2.19, 0.0], [-6.321, 6.569, 0.0], [-0.134, -0.083, 24.787]], "atoms": "O 0.00 0.00 0.00; Ta 1.87 -0.39 0.73; Cu 0.90 -0.66 -1.73; Ta -1.36 -1.31 0.86; Ta -0.39 1.93 0.66; Cu -1.67 -0.41 -1.60; Cu -0.16 1.64 -1.86; N 0.49 -1.55 1.98; N -1.58 0.57 1.97; N 1.24 1.25 2.09; Cu 2.33 1.42 -1.48; Cu -0.36 -2.82 -1.33; Ta -0.03 -0.02 3.42; Cu -2.62 1.88 -1.38; Ta 0.85 -3.39 0.99; Ta -3.38 0.96 0.90; Ta 2.58 2.49 0.87; Cu 2.20 -2.70 -1.30; Cu -0.29 0.15 -3.71; Cu 3.57 -0.68 -1.34; Cu -2.77 -2.63 -1.31; Cu 1.24 3.61 -1.40; N -0.84 3.40 2.15; N 3.37 -0.95 2.18; Cu 2.29 0.13 -3.57; N -2.59 -2.47 2.31; Cu 1.02 -2.08 -3.59; Cu -1.49 -2.00 -3.49; Cu -4.06 -0.48 -1.32; Ta -0.73 -2.83 3.38; Ta -2.81 -0.60 3.48; Cu 1.10 2.38 -3.67; Cu -2.83 0.25 -3.56; Ta -2.05 2.10 3.49; Ta 2.80 0.63 3.55; Ta 2.01 -2.20 3.47; Ta 0.71 2.79 3.57; Cu -1.52 2.42 -3.63; Ta 3.81 -2.59 0.83; Ta 4.66 0.29 0.89; N -3.64 2.75 2.12; N -1.26 -1.35 4.84; N -4.67 -0.29 2.28; N 1.55 -0.62 4.94; N -0.52 1.54 4.98; Cu 3.57 -2.04 -3.43; Cu -5.18 1.65 -1.28; Cu -0.26 -1.29 -5.66; Cu 1.02 0.92 -5.66; Cu -4.04 2.39 -3.47; N 2.60 2.48 4.61; Cu 4.81 0.20 -3.42; Cu -1.55 0.94 -5.66; Cu 5.12 -2.72 -1.38; N -3.53 1.00 4.78; N 0.78 -3.50 4.85; Cu 2.27 -1.28 -5.61; Ta -5.02 1.55 3.31; Ta 4.96 -1.57 3.52; Ta 1.30 1.24 6.04; Cu -2.79 -1.26 -5.54; Cu -5.30 0.20 -3.47; Ta -1.88 0.33 6.05; Cu -0.26 3.14 -5.62; Ta 0.31 -1.82 6.23; N 4.68 0.29 4.54; Cu 3.54 0.94 -5.55; Cu 1.00 -3.46 -5.63; N 3.65 -2.82 4.87; Cu -1.51 -3.45 -5.57; Cu 2.30 3.13 -5.64; Ta -0.80 3.41 6.02; Ta 3.44 -0.95 5.99; Cu -4.07 0.95 -5.59; Cu -2.82 3.13 -5.60; Ta 6.75 -1.88 0.86; Ta -2.72 -2.55 6.05; N -0.05 -0.01 7.33; Cu 6.15 -1.98 -3.47; Cu 4.79 -1.25 -5.51; N -6.86 1.89 2.27; Ta -4.73 -0.42 6.03; Ta -3.89 2.55 6.21; Cu -6.53 2.36 -3.48; Cu 0.99 -0.53 -7.69; Cu -1.56 -0.53 -7.66; Cu -0.28 1.68 -7.67; N -2.09 2.10 7.33; N 2.13 -2.19 7.30; N 2.82 0.64 7.44; N 0.71 2.78 7.49; N -1.01 -3.09 7.36; N -3.02 -0.86 7.45; Cu 2.27 1.67 -7.67; Cu -0.28 -2.72 -7.71; Cu -2.83 1.69 -7.67; Cu 3.52 -0.51 -7.62; N 6.79 -1.88 4.61; Cu 2.24 -2.71 -7.70; Cu -2.81 -2.70 -7.60; Cu 0.99 3.88 -7.66; Cu -4.07 -0.52 -7.62; Ta -1.27 -1.32 8.67; Ta 1.61 -0.63 8.70; Ta -0.55 1.55 8.82; N 4.95 -1.63 7.44; N -5.20 1.27 7.35; Ta 0.78 -3.49 8.57; Ta -6.93 1.76 6.04; Ta 2.44 2.38 8.72; Ta -3.46 0.88 8.66; Cu 4.77 -2.69 -7.63; Cu -5.33 1.68 -7.71; Cu -0.31 0.21 -9.68; Ta 4.54 0.12 8.60; Ta 3.65 -2.83 8.70; Cu 2.26 0.22 -9.71; Cu 0.96 -1.96 -9.78; Cu 0.99 2.42 -9.68; Cu -1.59 -1.98 -9.73; Cu -1.58 2.45 -9.68; Cu -2.85 0.22 -9.70; Cu 3.49 -1.93 -9.73; Cu 4.76 0.23 -9.69; Cu -4.09 2.43 -9.79; Cu 0.38 -0.62 10.93; Cu -5.33 0.22 -9.74; Cu -2.04 -0.27 10.92; Ta 6.67 -2.03 8.71; Cu -0.56 -2.88 10.79; Cu 1.94 1.24 10.95; Cu 1.95 -2.61 10.82; Cu 3.39 -0.69 10.84; Cu -0.48 1.67 11.29; Cu -2.89 2.00 10.90; Cu -2.93 -2.59 10.83; Cu 1.05 3.54 10.94; Cu 6.02 -1.93 -9.68; Cu -4.45 -0.56 10.81; Cu 0.94 0.93 -11.65; Cu -1.63 1.00 -11.66; Cu -0.42 -1.25 -11.78; Cu -6.62 2.42 -9.79; Cu -0.28 3.21 -11.64; Cu 2.16 -1.18 -11.86; Cu -5.38 1.64 10.80; Cu -2.88 -1.21 -11.80; Cu 4.95 -2.62 10.93; Cu 3.49 0.94 -11.80; Cu 0.94 -3.41 -11.88; Cu 2.29 3.09 -11.79; Cu -1.59 -3.45 -11.86; Cu -2.83 3.27 -11.80; Cu -4.06 0.99 -11.88; Cu 4.76 -1.18 -11.79"}, "run_times": ["relaxations with the learned potential PET-MAD, which propose the guest's sites, 4 runs (108 to 154 atoms): 90 to 419 s each on 16 vCPUs (AMD EPYC, Intel Xeon).", "r²SCAN relaxation, 4 runs (108 to 109 atoms): 102 to 119 s each on 8 vCPUs (AMD EPYC).", "r²SCAN single point, with a search for lower electronic states, in the DFT code, 3 runs (108 to 109 atoms): 39 to 44 s each on one H200.", "PBEsol stresses of the perfect crystal, for its lattice, in the DFT code (1 atoms): 4 s on 16 vCPUs (AMD EPYC).", "PBEsol single point, with a search for lower electronic states, in the DFT code, 2 runs (108 to 109 atoms): 24 to 27 s each on one H200.", "RPBE stresses of the perfect crystal, for its lattice, in the DFT code (1 atoms): 5 s on 16 vCPUs (AMD EPYC).", "RPBE single point, with a search for lower electronic states, in the DFT code, 2 runs (108 to 109 atoms): 30 s each on one H200.", "r²SCAN relaxation, in which at least one calculation stopped for want of memory, 12 runs: 217 to 287 s each on 8 vCPUs (AMD EPYC).", "r²SCAN relaxation, 8 runs (154 atoms): 20 to 32 s each on one H200.", "r²SCAN relaxation, 13 runs (154 to 155 atoms): 20 to 65 s each on one H100.", "r²SCAN single point, with a search for lower electronic states, in the DFT code, 7 runs (154 to 155 atoms): 1,228 to 3,834 s each on 16 vCPUs (AMD EPYC, Intel Xeon).", "PBEsol single point, with a search for lower electronic states, in the DFT code, 6 runs (154 to 155 atoms): 34 to 51 s each on one H100.", "RPBE single point, with a search for lower electronic states, in the DFT code, 6 runs (154 to 155 atoms): 35 to 71 s each on one H100.", "r²SCAN single point, with a search for lower electronic states, in the DFT code, 4 runs (154 to 155 atoms): 96 to 108 s each on one H100."]}